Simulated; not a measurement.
{"step": "RhH(PF3)4* → Rh(PF3)4* + H*", "covered_by": "PF3*, 3 in the cell, or 1.9 a nm²", "face": "Rh(111)", "about": "Part of a network of reactions for the thermal atomic layer deposition of Rh on itself. The slab was cut from the crystal at rev-vdW-DF2's lattice (a = 3.811 Å), and is 6.6 Å thick, with its lowest 50% of atoms held. In rev-vdW-DF2's tests of this slab with Cl, CO and an adatom, a finer k-mesh than the energies' moved an energy of adsorption by up to 0.01 eV (0.6%), a wider cell (where the site was the same) by 0.04 eV (2.1%), and more held layers by 0.06 eV (3.0%), where the percentages are of those energies' mean size. The clean slab has no moment in rev-vdW-DF2, but r²SCAN+rVV10 has a magnetic state that is 3 meV an atom lower, which isn't used.", "method": "Plane-wave PAW DFT in our DFT code. rev-vdW-DF2 made the structures and vibrations, from starts that learned potentials proposed, and r²SCAN+rVV10, optB88-vdW and RPBE are single points on those structures. optB88-vdW is close kin to rev-vdW-DF2, so their agreement shows little. RPBE has no dispersion, so it binds large fragments too weakly, to the slab and to each other. A star marks what is adsorbed. Energies are electronic, with no zero-point energy unless they say so. PET-MAD ran with D3 dispersion. The slab is Rh100, with its lowest 50 atoms held, in a cell of 1.57 nm² by 25 Å, with a dipole correction. Its k-mesh is 2×2 shifted for structures and 3×3 for energies, which are extrapolated from a Gaussian smearing of 0.2 eV. Each energy had a search for lower electronic states. rev-vdW-DF2's also tested for a magnet, and the other methods have spin only where it found one. In a bond or a structure the slab's atoms are marked (s) and the layer's (l), and z is from the slab's highest atom under the layer alone. Atoms count as bonded within 1.22 times the sum of their covalent radii plus 0.1 Å, and hollows of different stacking aren't told apart. Wavenumbers are with the slab held still, so by the reduced mass the stretch of a bond to one of its atoms is too low, by up to about half where that atom is much the lighter. The layer is held still too, so the stretch of a heavy atom's bond to one of its light atoms can be several times too low. The layer's copies are spectators, and whatever the equation names is added to them. Every structure has that same count, which stay whole on the slab but are arranged anew, and its energy is taken against the layer alone, as its own search arranged it, which needn't be the lowest way. What is added can squeeze the spectators into the rest of a small cell, which can cost more than on a wide face at this coverage. Only a metal atom that is added, bare or in a complex, may bond to spectators, and not if one of its ligands is their like. Any other bond to one counts as another species, and so as another step. Whether such a layer would form, or last at a process's temperature, isn't tested here. Each reactant and product is at its lowest found, in a cell of its own with the whole layer. But RhH(PF3)4* was sought by landing the free molecule, so a lower form may lie behind a barrier. A path may pass through such a form, and the values still count from the given one.", "the_layer_alone_in_rev-vdW-DF2": {"copies_by_their_bonds": {"P to 1 Rh": 3}}, "search": "The learned potential PET-MAD began 18 scans and 40 guesses with the bonds half made, tried tops in 64 further arrangements of the spectators, and refined the lowest. DFT tried 3 of its lowest paths, and a lower one may exist. Moves between sites, of the spectators too, are taken to be faster than the step.", "known_errors": ["Against 15 barriers of small molecules on Ru, Rh, Ir and NiAl, derived from measurements (three are those of functionals that match molecular beams, one of them RPBE), the mean absolute error was 0.41 eV (46% of the mean size) in rev-vdW-DF2, 0.50 (55%) in r²SCAN+rVV10, 0.35 (39%) in optB88-vdW and 0.16 (18%) in RPBE. On average rev-vdW-DF2 put the 7 from the gas 0.56 eV (77%) too low, the 5 splittings on the surface 0.29 eV (31%) too low and the 3 recombinations 0.28 eV (22%) too high. In rev-vdW-DF2, 29 differences between them of over 0.2 eV (0.87 on average) were 58% off, and 86% had the right sign. So rev-vdW-DF2 missed our pass mark (0.2 eV and 25%, with differences under 50% off and 85% right in sign). RPBE met it. Trends between faces are barely tested. No measured case had a halogen, a precursor or a large ligand, or was on Mo or a silicide.", "In all 26 whole reactions that were checked against tabulated enthalpies (of metal halides, carbonyls and RuO₄), all four methods put the way from the gaseous precursor to the film too far uphill, by a mean 1.6 to 1.9 eV a molecule (47% to 57% of the mean size). Their spread doesn't show this error, and how it's shared among the steps is unknown.", "That check is of clean faces. Among spectators only two values were checked, water's binding among O on Ru and CO's barrier to burning among O on Rh (with 0.44 of a layer, against the measured 0.5), and the mean absolute error was 0.18 eV (20% of the mean size) in rev-vdW-DF2, 0.33 (37%) in r²SCAN+rVV10, 0.18 (21%) in optB88-vdW and 0.27 (30%) in RPBE. These are too few for a pass.", "A lower arrangement may exist. A fragment that is no step's reactant has seldom had such a start.", "Of 161 random states and tops on covered faces, a search twice as long from another seed found one lower by over 0.1 eV for 29 (18%), by 1.12 eV at most, and only a higher one for 25. It found one for 1 of the 2 that had none.", "In 14 random cases with no spin in the narrower cells, VASP's r²SCAN+rVV10 gave the saddles' heights over their two ends within 0.008 eV of this program's on average (1.0% of their mean size), and 0.04 eV at worst."], "outcome": "The top is a saddle that was converged on DFT's forces, with a negative curvature along its mode. DFT relaxations from its two sides gave the structures before and after it. Those could stop at 0.05 eV/Å, so either may be a shelf and no true minimum.", "top_above_the_reactants_eV": {"covered": {"rev-vdW-DF2": 0.11, "r²SCAN+rVV10": 0.12, "optB88-vdW": 0.12, "RPBE": 0.16, "range": "0.05 eV, 39% of their mean size (0.01 eV without RPBE)"}}, "top_above_the_free_molecule_eV": {"covered": {"rev-vdW-DF2": -1.79, "r²SCAN+rVV10": -2.9, "optB88-vdW": -1.92, "RPBE": 1.21, "range": "4.11 eV, 210% of their mean size (1.11 eV without RPBE)", "signs": "differ, but only by RPBE's"}, "clean": {"rev-vdW-DF2": -1.82, "r²SCAN+rVV10": -2.88, "optB88-vdW": -1.85, "RPBE": 0.84}}, "rise_of_the_top_from_the_clean_face_eV": {"rev-vdW-DF2": 0.03, "r²SCAN+rVV10": -0.03, "optB88-vdW": -0.07, "RPBE": 0.37, "range": "0.44 eV, 352% of their mean size (0.10 eV without RPBE)", "signs": "differ, but only by RPBE's"}, "entrance": "PET-MAD pressed the molecule through the layer onto the slab and lifted it off in several ways, and DFT relaxed only the highest point of the lowest one or two, with the height of its centre held and springs that keep its bonds from stretching far, which can raise it. A point whose layer then moved by over 0.8 Å is passed over, so the easiest way in may be lower. It lay 4.3 Å from the slab, and at -0.22 eV against the free molecule in rev-vdW-DF2. So no clear barrier over the gas was seen, but the potential may hide one further in. The layer moved by up to 0.5 Å in that relaxation, so a point further in may lie higher.", "rates": {"about": "By transition-state theory, at kT/h over the highest in free energy of the top and the two sides, with no tunnelling, diffusion or count of equivalent paths. Where two fragments meet, a constant is per site, and is to be multiplied by both coverages. The adsorbate's atoms vibrate harmonically on a rigid slab, with imaginary modes and those under 50 cm⁻¹ raised to that, which understates the entropy of what is loosely bound. They leave out the layer's own vibrations and the entropy of its arrangements. The products apart have no energy here, so no rise to them is counted.", "°C": [200, 300, 400], "forward": {"rev-vdW-DF2_zero_point_change_to_the_top_eV": -0.05, "rev-vdW-DF2_prefactor_over_the_top_at_300_°C_per_s": "7.2e+12", "log10_rate_constant_per_s": {"rev-vdW-DF2": [12.1, 12.3, 12.4], "r²SCAN+rVV10": [12.1, 12.3, 12.4], "optB88-vdW": [12.0, 12.2, 12.4], "RPBE": [11.7, 11.9, 12.1], "range": [0.4, 0.4, 0.3], "range_without_RPBE": [0.1, 0.1, 0.0]}}, "from_the_gas": {"about": "Of an ideal gas that is trapped at every collision, and then either leaves or takes this step, on 15 sites a nm². It assumes a free way to where the path begins, which may be a ready hole in the layer, so the real chance may be orders of magnitude lower.", "collisions_per_site_and_s_at_10_Pa": [3800.0, 3400.0, 3200.0], "log10_chance_per_collision_if_the_way_in_is_free": {"rev-vdW-DF2": [0.0, 0.0, 0.0], "r²SCAN+rVV10": [0.0, 0.0, 0.0], "optB88-vdW": [0.0, 0.0, 0.0], "RPBE": [-20.2, -17.9, -16.2], "range": [20.2, 17.9, 16.2], "range_without_RPBE": [0.0, 0.0, 0.0]}}}, "in_rev-vdW-DF2": {"apart": {"RhH(PF3)4*": "Rh to 3 Rh; P to 1 Rh (×3); F to 1 Rh; H to 3 Rh"}, "along_the_path": {"before": {"eV_against_the_top_on_the_structures_mesh": -0.11, "parting_Rh1–H18_Å": 1.83, "bonded": "Rh to 3 Rh; P to 1 Rh (×3); H to 3 Rh"}, "top": {"eV_against_the_top_on_the_structures_mesh": 0.0, "parting_Rh1–H18_Å": 2.41, "bonded": "Rh to 3 Rh; P to 1 Rh (×3); F to 1 Rh; H to 3 Rh"}, "after": {"eV_against_the_top_on_the_structures_mesh": -0.09, "parting_Rh1–H18_Å": 3.28, "bonded": "Rh to 3 Rh; P to 1 Rh (×3); F to 1 Rh (×2); H to 3 Rh"}}, "at_the_top": {"bonds_to_the_slab_Å": {"Rh1–Rh(s)": [2.8, 2.8, 2.8], "P7–Rh(s)": [2.26], "F9–Rh(s)": [2.38], "P11–Rh(s)": [2.27], "P15–Rh(s)": [2.26], "H18–Rh(s)": [1.75, 1.75, 1.75]}, "own_bonds_Å": {"Rh1–P3": 2.21, "F2–P3": 1.57, "P3–F4": 1.57, "P3–F5": 1.57, "Rh1–P7": 2.4, "F6–P7": 1.59, "P7–F8": 1.59, "P7–F9": 1.68, "Rh1–P11": 2.37, "F10–P11": 1.59, "P11–F12": 1.69, "P11–F13": 1.59, "Rh1–P15": 2.41, "F14–P15": 1.59, "P15–F16": 1.67, "P15–F17": 1.59}, "bader_charge_e": -0.46, "bader_charges_e": {"Rh1": -0.1, "F2": -0.78, "P3": 2.48, "F4": -0.78, "F5": -0.78, "F6": -0.79, "P7": 2.23, "F8": -0.78, "F9": -0.77, "F10": -0.78, "P11": 2.23, "F12": -0.78, "F13": -0.79, "F14": -0.79, "P15": 2.25, "F16": -0.79, "F17": -0.79}, "work_function_eV": {"the_layer_alone": 5.57, "with_it": 5.86}, "wavenumbers_cm-1": "386i 40 45 48 50 54 59 90 93 97 104 109 112 144 148 153 155 165 169 173 175 189 204 205 212 231 234 255 312 316 321 361 362 390 392 394 486 488 489 502 535 553 579 747 748 761 792 800 803 843 854 854 1271 1313", "to_the_nearest_spectators_Å": ["F12–P(l) 3.15", "F16–P(l) 3.18", "F6–F(l) 3.91"], "structure_Å": "Rh1 0.00 0.00 2.32; F2 -1.29 -0.46 5.31; P3 0.00 0.01 4.53; F4 0.24 1.36 5.30; F5 1.05 -0.87 5.31; F6 0.88 2.75 2.98; P7 1.76 1.63 2.27; F8 2.59 0.96 3.46; F9 3.00 2.75 2.11; F10 -2.03 1.86 3.45; P11 -2.23 0.81 2.27; F12 -3.79 1.42 2.09; F13 -2.85 -0.47 2.99; F14 1.74 -2.28 3.04; P15 0.34 -2.39 2.28; F16 0.57 -4.03 2.14; F17 -0.72 -2.68 3.43; H18 0.01 -0.01 -0.08; Rh(s) 1.49 0.91 0.14; Rh(s) 0.01 -1.74 0.14; Rh(s) -1.50 0.84 0.12; Rh(s) 2.73 3.18 -0.21; P(l) -6.86 0.72 2.14; P(l) 2.82 -6.28 2.14; F(l) -0.38 6.45 2.90"}}, "notes": ["RhH(PF3)4* is bound differently on the clean face (Rh to 3 Rh; P to 1 Rh (×3); H to 3 Rh), so the two faces' values are of unlike states.", "Where a top lies below the reactants or the products, the barrier is only the rise to the higher of those.", "In RPBE the reactant lies above the free molecule at this structure, so barriers and rates from that state mean little there."], "run_times": ["a search for a fragment's layers with the learned potential PET-MAD (144 atoms): 6,319 s on 16 vCPUs (Intel Xeon).", "anneals by molecular dynamics, and relaxations with a learned potential, and not DFT (112 atoms): 142 s on one shared H100.", "relaxations with a learned potential, and not DFT (112 atoms): 1 s on one shared H100.", "rev-vdW-DF2 relaxation of a slab in our DFT code, 4 runs (112 atoms): 99 to 334 s each on 16 vCPUs (AMD EPYC, Intel Xeon).", "rev-vdW-DF2 single point on a slab in our DFT code, with a search for lower electronic states, 3 runs (112 to 130 atoms): 57 to 1,409 s each on 16 vCPUs (AMD EPYC, Intel Xeon).", "a search for a fragment's poses with the learned potential PET-MAD (118 atoms): 1,886 s on 16 vCPUs (AMD EPYC).", "a search for a step's saddles with the learned potential PET-MAD, 2 runs (118 to 130 atoms): 1,240 to 1,923 s each on 16 vCPUs (AMD EPYC).", "a search for a fragment's poses among spectators with the learned potential PET-MAD (130 atoms): 1,843 s on 16 vCPUs (AMD EPYC).", "rev-vdW-DF2 search for a saddle and its ends in our DFT code, with the learned potential PET-MAD choosing the steps (130 atoms): 2,353 s on 16 vCPUs (AMD EPYC).", "r²SCAN+rVV10 single point on a slab in our DFT code, with a search for lower electronic states, 2 runs (112 to 130 atoms): 377 to 379 s each on 16 vCPUs (AMD EPYC).", "optB88-vdW single point on a slab in our DFT code, with a search for lower electronic states, 2 runs (112 to 130 atoms): 116 to 273 s each on 16 vCPUs (AMD EPYC, Intel Xeon).", "RPBE single point on a slab in our DFT code, with a search for lower electronic states, 2 runs (112 to 130 atoms): 81 to 138 s each on 16 vCPUs (AMD EPYC).", "rev-vdW-DF2 force constants of an adsorbate by finite differences in our DFT code, 3 runs (130 atoms): 1,283 to 1,647 s each on 16 vCPUs (AMD EPYC, Intel Xeon)."]}